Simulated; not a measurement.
{"formula": "Rb2Si4O9", "space_group": "P6_3/m", "property": "Seebeck coefficient against doping and temperature", "of": {"carriers": "electrons"}, "method": {"name": "Boltzmann equation at a constant relaxation time, on r²SCAN's bands with spin–orbit coupling", "program": "The DFT code and BoltzTraP2 26.3.1", "known_error": "In our only tests with gaps over 1 eV in r²SCAN, on three oxides and TiCoSb, whose gaps reach 2.2 eV, it fell short of all 14 measured coefficients, typically by a third. Our checks add no k-points between the lines that a note describes, so a value can occasionally be off by several times what they show, above all where many bands cross near an edge, as in a supercell."}, "notes": ["Each mass is that of one parabolic band with as many electrons and the same conductivity or Seebeck coefficient.", "The values without an axis are for grains of all orientations side by side.", "While one sign of carrier conducts, the coefficient depends on how the relaxation time changes with energy, and not on its length. The second set of values has scattering in proportion to the density of states, which in doped crystals missed measurements by more, nearly always falling short, and sometimes had the wrong sign.", "The highest power factor is sought among the dopings of 10¹⁷ to 10²¹ per cm³ that give the coefficient the carriers' own sign, and leave the Fermi level within 0.5 eV of the gap.", "Doping only moves the Fermi level in the static crystal's bands, which is crude at 10²¹ per cm³. Phonon drag and polarons are left out, and whether the crystal can be so doped or so heated isn't calculated.", "The remaining notes are on the crystal's structure and ground state.", "The gap in r²SCAN is typically 20 to 30% too narrow, by our tests."], "caution": "Some of these results are doubtful; see the notes after them.", "structure": {"cell": {"a": 6.741, "c": 9.555}, "sites": [["Rb", "4f", "1/3", "2/3", 0.0591], ["Si", "2b", 0, 0, 0], ["Si", "6h", 0.3671, 0.1406, 0.25], ["O", "6h", 0.5009, 0.4232, 0.25], ["O", "12i", 0.0376, 0.8038, 0.6065]], "relaxed_in": "r²SCAN", "starting_structure": "a calculated one from the Materials Cloud three-dimensional crystals database, as copied in the data set Massive Atomic Diversity"}, "values": {"net_doping_per_cm3": [1e+18, 1e+19, 1e+20, 1e+21], "seebeck_coefficient_microvolt_per_K": {"300 K": [-387, -198, -61, null], "600 K": [-478, -283, -113, null], "900 K": [-531, -334, -153, null]}, "seebeck_coefficient_with_scattering_by_density_of_states_microvolt_per_K": {"300 K": [-343, -158, -39, null], "600 K": [-431, -238, -78, null], "900 K": [-482, -286, -111, null]}, "seebeck_coefficient_by_axis_microvolt_per_K": {"a": {"300 K": [-387, -198, -61, null], "600 K": [-477, -282, -112, null], "900 K": [-530, -334, -152, null]}, "c": {"300 K": [-388, -198, -61, null], "600 K": [-478, -283, -113, null], "900 K": [-532, -336, -154, null]}}, "conductivity_over_relaxation_time_1e18_per_ohm_m_s": {"300 K": [0.063, 0.63, 6.1, null], "600 K": [0.062, 0.62, 6.0, null], "900 K": [0.06, 0.6, 5.8, null]}, "conductivity_over_relaxation_time_by_axis_1e18_per_ohm_m_s": {"a": {"300 K": [0.06, 0.59, 5.7, null], "600 K": [0.058, 0.58, 5.6, null], "900 K": [0.057, 0.56, 5.5, null]}, "c": {"300 K": [0.071, 0.7, 6.8, null], "600 K": [0.069, 0.69, 6.7, null], "900 K": [0.068, 0.67, 6.6, null]}}, "fermi_level_above_the_conduction_band_bottom_eV": {"300 K": [-0.05, 0.02, 0.17, null], "600 K": [-0.16, -0.03, 0.16, null], "900 K": [-0.28, -0.1, 0.14, null]}, "conductivity_mass_in_electron_masses": {"300 K": [0.44, 0.45, 0.47, null], "600 K": [0.46, 0.46, 0.47, null], "900 K": [0.47, 0.47, 0.48, null]}, "seebeck_mass_in_electron_masses": {"300 K": [0.44, 0.44, 0.45, null], "600 K": [0.44, 0.44, 0.45, null], "900 K": [0.45, 0.45, 0.45, null]}, "highest_power_factor_over_relaxation_time_1e10_W_per_m_K2_s": {"300 K": 2.8, "600 K": 7.7, "900 K": 14}, "doping_at_that_power_factor_per_cm3": {"300 K": 3e+19, "600 K": 7e+19, "900 K": 1e+20}, "seebeck_coefficient_at_that_power_factor_microvolt_per_K": {"300 K": -133, "600 K": -134, "900 K": -135}, "gap_of_these_bands_eV": 5.6}, "ground_state": {"method": "r²SCAN", "program": "dft", "energy_above_hull_meV_per_atom": 6, "magnetic_order": "none"}, "notes_on_the_results": {"notes": ["The bands have a gap of 5.60 eV, against a gap of 5.60 eV without spin–orbit coupling.", "Within 0.3 eV of their bottom, the conduction bands have minima at Γ (one valley).", "The sums count the calculated bands' states within 1.2 eV of the band edges, with BoltzTraP2's limit on the Fermi function's argument (fd._FD_XMAX) set to 60. For the second set, our script finds the mean squared velocity at each energy in bins of 0.005 meV, on up to eight randomly shifted k-meshes.", "BoltzTraP2 interpolated the bands from 279 k-points that symmetry leaves distinct, and misses further points near the edges by about 1 meV. The crystal's lattice planes lie up to 9.6 Å apart, so each k-point near a band edge was put on a line of 16 across the zone, at right angles to those planes. As a check, the sums were repeated with lines of half as many, and with a Fourier series that is smoother from one line to the next, each time with other random shifts. That changes the given tables of Seebeck coefficients and conductivities by 3% or less, with a coefficient's size taken as at least 86 μV/K and at most 500.", "A null Seebeck coefficient at one doping is where the Fermi level would lie over 0.5 eV beyond the gap, which wasn't calculated.", "The remaining notes are on the crystal's structure and ground state.", "The crystal lies 6 meV per atom above another structure of this formula, one built by analogy with a form of K₂Si₄O₉, in space group P-1."]}, "run_times": {"this_property": ["r²SCAN+SOC single point with band energies, 3 runs (30 atoms, 48 k-points): from 19 s (bands at 15 k-points) to 67 s (bands at 113 k-points) on 16 vCPUs (Intel Xeon), summing to 2.0 min.", "r²SCAN+SOC single point with band energies (30 atoms, 48 k-points, bands at 173 k-points): 3.4 min on 16 vCPUs (Intel Xeon).", "BoltzTraP2, band interpolation and Boltzmann transport, 3 runs (30 atoms, 13 bands): from 16 s (279 irreducible k-points) to 17 s (183 irreducible k-points) on 4 vCPUs (Intel Xeon), summing to 50 s.", "BoltzTraP2, band interpolation and search for valleys (30 atoms, 13 bands, 112 irreducible k-points): 2 s on 4 vCPUs (Intel Xeon).", "Together these used 90 vCPU-minutes."]}}